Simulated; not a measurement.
{"material": "amorphous HfSiO₄", "defect": "Ir in place of Hf", "method": "These results are calculated by density functional theory, in the hybrid HSE06 unless a key names another functional. The film is modelled by 6 periodic cells, with no surface, which were chosen from 8 for a low energy, a wide gap and few dangling bonds. First the learned potential PET-MAD-S 1.6 quenched them from the melt at about 70 K/ps, with springs to keep hot anions from pairing. r²SCAN then aged each by keeping whichever of over 100 local disturbances lowered it, and r²SCAN+rVV10 relaxed it to zero stress. Plain r²SCAN then relaxed its atoms once more. Each site is a random Hf atom of a cell. The film only relaxes about the defect, and isn't melted or annealed with it, so an impurity that was there during growth may be bonded otherwise. Our plane-wave PAW DFT code relaxed each charge at fixed volume and spin, first in r²SCAN (500 eV) from distorted starts and from the neighbouring charges' structures, and then in HSE06 (450 eV) from the best of those, at Γ. Spin–orbit coupling and zero-point motion are left out. Charged cells have Kumagai and Oba's correction, and vertical levels that of Gake et al., both in our own code, with the film's dielectric constants from perturbation theory in r²SCAN, at Γ in one to three of its cells.", "known_error": "In our tests, mostly on vacancies, H and main-group guests in oxides and nitrides, a site's thermodynamic level in HSE06 moved by 0.05 eV in VASP at the same structures (root mean square), by 0.2 in a cell four times as large, and by 0.2 with 60% more starts, which moved a mean of six sites by 0.1. Most hardly moved, and a few by 1 eV or more. Those starts moved HSE06's vertical levels by 0.4 eV, and formation energies in both HSE06 and r²SCAN by 0.2, apart from two sites in Si₃N₄. Where we compared them, HSE06's gaps of such cells lay from about 1.5 eV under measured ones (SiO₂ and AlN) to about 1 over (Nb₂O₅), so whether a level near an edge is in a real film's gap isn't settled.", "check_against_measurements": "In HSE06, eleven vertical levels in amorphous oxides were 0.9 eV from measured absorption, photoemission and detrapping energies (root mean square), which misses our bar of 0.6, though an absorption also has the attraction that these leave out. The error in a change was 1.2 eV, against 2.1 for predicting none. HSE06's thermodynamic levels in two silicate glasses failed against redox potentials in melts: under 80% of pairs were in order, and changes were worse than predicting none. A melt compensates each charge and these cells don't, and the errors follow the defect's charge, by about 1 eV for each unit.", "definitions": "A level is the Fermi level at which two relaxed charges are equal in energy, whatever barrier lies between them. A vertical level keeps the atoms of its first charge, and has no attraction between electron and hole. Each method's edges are its own highest filled and lowest empty levels of the same cell with nothing added. They can be tail states, and they and the film's own traps can lie on the miscoordinated atoms that a fast quench leaves. U is the level at which a charge gains an electron less that at which it loses one. It is given only at sites where every carrier is on or beside the defect, and the spin on the Ir changes in both steps with no bond between anions made or broken, so its mean needn't be the difference of the mean levels. A carrier counts as spread if under about half of it lies in a sphere of 15 atoms' volume. So small a cell can't hold a shallow, hydrogen-like state. A state with no unpaired electron is spin-restricted. Each method has its own state of each charge, which is the lowest that it found, except that one with a spread carrier has to be 0.7 eV lower to count, and one with a carrier trapped elsewhere 0.5 eV. Charges that weren't tried can be lower, as the film itself can trap further carriers. A bond is any contact within 0.45 Å of the covalent radii's sum that no third atom bridges at over 80°. Formation energies have the Fermi level at the method's own valence edge, and exchange atoms with fcc Ir and hcp Hf. They leave out what the glass itself gained, where undoing the defect shows a gain. If the Ir held all the change, its formal valence would be the charge plus 4. An atom's spin or share is that in its Voronoi cell.", "charges_tried": ["+1", "0", "−1", "−2", "−3"], "site": "2 of 6", "place_angstrom": [1.45, 8.65, 7.02], "bonds_of_the_Hf_that_was_there_in_r2scan": "O at 1.95, O at 2.04, O at 2.08, O at 2.09, O at 2.12, O at 2.25 Å", "the_host_cells_atoms_by_number_of_bonds_in_r2scan": {"Hf": {"5": 3, "6": 8, "7": 5, "8": 2}, "O": {"2": 35, "3": 32, "4": 5}, "Si": {"4": 18}}, "structure_before_relaxing_made_from_the_r2scan_host": {"lattice_angstrom": [[11.216, -0.168, -0.146], [-0.168, 11.274, -0.493], [-0.139, -0.49, 11.715]], "positions_angstrom": {"Hf1": [1.93, 1.25, 8.39], "Hf2": [2.91, 9.06, 1.54], "Hf3": [10.09, 8.39, 4.92], "Hf4": [0.16, 4.84, 1.02], "Hf5": [9.53, 5.81, 10.0], "Hf6": [2.87, 10.13, 9.76], "Hf7": [6.29, 4.38, 2.33], "Hf8": [3.73, 6.86, 9.02], "Hf9": [10.75, 9.46, 1.72], "Hf10": [5.75, 0.67, 1.84], "Hf11": [9.83, 2.53, 3.53], "Hf12": [9.43, 9.12, 8.58], "Hf13": [6.83, 5.53, 8.17], "Hf14": [1.08, 7.36, 10.75], "Hf15": [6.08, 7.21, 0.32], "Hf16": [0.97, 0.13, 5.03], "Hf17": [6.47, 8.53, 9.3], "O18": [9.74, 5.62, 2.14], "O19": [7.27, 0.01, 6.18], "O20": [1.06, 9.47, 5.3], "O21": [1.35, 10.7, 2.19], "O22": [5.61, 6.73, 10.04], "O23": [9.31, 8.12, 2.23], "O24": [11.22, 6.27, -0.28], "O25": [7.49, 9.39, 7.6], "O26": [4.58, 8.04, 1.12], "O27": [2.6, 1.83, 1.89], "O28": [9.45, 2.21, 8.17], "O29": [4.78, 4.81, 3.42], "O30": [7.71, 4.03, 3.76], "O31": [6.89, 4.81, 6.34], "O32": [3.09, 2.79, 7.92], "O33": [0.94, 1.02, 6.74], "O34": [7.64, 3.45, 0.33], "O35": [2.51, 5.75, 4.5], "O36": [10.19, -0.3, 8.95], "O37": [7.93, 9.89, 9.94], "O38": [8.47, 1.25, 4.09], "O39": [7.17, 4.47, 9.86], "O40": [9.7, 3.88, 11.03], "O41": [3.83, 0.64, 9.33], "O42": [7.16, 6.43, 2.04], "O43": [5.62, 9.14, 5.75], "O44": [0.48, 1.97, 9.48], "O45": [6.55, 2.37, 5.43], "O46": [9.89, 2.95, 1.48], "O47": [4.76, 4.96, 8.35], "O48": [11.25, 4.01, 7.08], "O49": [0.69, 6.78, 6.68], "O50": [2.0, 0.77, -0.49], "O51": [8.05, 7.11, 8.97], "O52": [5.71, 2.35, 10.27], "O53": [11.26, 1.35, 3.76], "O54": [1.95, -0.84, 8.53], "O55": [7.51, 0.28, 1.08], "O56": [3.42, 7.96, 6.87], "O57": [9.55, 10.2, 0.39], "O58": [0.28, 7.05, 3.86], "O59": [8.51, 6.8, -0.02], "O60": [8.97, 4.82, 8.13], "O61": [2.76, 0.8, 4.42], "O62": [4.92, 6.66, 5.15], "O63": [4.0, 4.26, 5.93], "O64": [10.4, 7.92, 9.88], "O65": [4.52, 8.95, 9.31], "O66": [2.79, 6.28, 10.58], "O67": [2.41, 8.95, 11.32], "O68": [0.91, 8.43, 1.08], "O69": [9.02, 3.35, 5.86], "O70": [3.8, 10.9, 1.83], "O71": [0.2, 5.91, 9.16], "O72": [5.77, 7.29, 7.58], "O73": [6.1, 0.27, 3.76], "O74": [1.98, 8.13, 9.0], "O75": [10.45, 9.96, 3.64], "O76": [1.57, 5.7, 2.08], "O77": [9.32, 1.36, 10.7], "O78": [4.89, 0.57, -0.14], "O79": [2.42, 5.34, 7.86], "O80": [9.3, 6.49, 4.73], "O81": [10.82, 4.25, 3.93], "O82": [3.54, 2.85, -0.38], "O83": [6.97, 9.04, -0.13], "O84": [8.25, 8.99, 5.14], "O85": [5.72, 2.57, 1.97], "O86": [-0.79, 8.85, 7.06], "O87": [5.74, 5.06, 0.31], "O88": [2.63, 7.98, 3.17], "O89": [1.11, 3.29, 0.37], "Si90": [7.08, 0.92, 4.85], "Si91": [2.23, 2.15, 0.32], "Si92": [10.29, 5.73, 3.76], "Si93": [9.19, 3.06, 0.0], "Si94": [7.47, 3.69, 5.36], "Si95": [4.91, 7.8, 6.26], "Si96": [8.21, -0.95, 0.35], "Si97": [8.7, 6.79, 1.59], "Si98": [3.6, 4.21, 7.48], "Si99": [6.42, 3.61, 10.97], "Si100": [4.05, 5.35, 4.75], "Si101": [7.13, 9.71, 6.02], "Si102": [10.17, 1.27, 9.29], "Si103": [1.81, 6.64, 3.36], "Si104": [4.61, 1.87, -1.09], "Si105": [2.7, 0.56, 2.85], "Si106": [0.77, 5.55, 7.69], "Si107": [9.69, 3.58, 7.34], "Ir108": [1.45, 8.65, 7.02]}}, "gap_in_hse06_ev": 6.01, "gap_in_r2scan_ev": 4.84, "levels": [{"charges": "+1/0", "above_valence_edge_in_hse06_ev": 1.82, "below_conduction_edge_in_hse06_ev": 4.19, "above_valence_edge_in_r2scan_ev": 1.26}, {"charges": "0/−1", "above_valence_edge_in_hse06_ev": 2.87, "below_conduction_edge_in_hse06_ev": 3.14, "above_valence_edge_in_r2scan_ev": 2.22}, {"charges": "−1/−2", "above_valence_edge_in_hse06_ev": 5.0, "below_conduction_edge_in_hse06_ev": 1.01, "above_valence_edge_in_r2scan_ev": 4.0}, {"charges": "−2/−3", "above_valence_edge_in_hse06_ev": 4.36, "below_conduction_edge_in_hse06_ev": 1.65, "above_valence_edge_in_r2scan_ev": 3.54}, {"charges": "−1/−3", "above_valence_edge_in_hse06_ev": 4.68, "below_conduction_edge_in_hse06_ev": 1.33, "above_valence_edge_in_r2scan_ev": 3.77}], "vertical_levels": [{"from_charge": "+1", "to_charge": "0", "above_valence_edge_in_hse06_ev": 3.1, "below_conduction_edge_in_hse06_ev": 2.91}, {"from_charge": "0", "to_charge": "+1", "above_valence_edge_in_hse06_ev": 0.74, "below_conduction_edge_in_hse06_ev": 5.27}, {"from_charge": "0", "to_charge": "−1", "above_valence_edge_in_hse06_ev": 3.83, "below_conduction_edge_in_hse06_ev": 2.18}, {"from_charge": "−1", "to_charge": "0", "above_valence_edge_in_hse06_ev": 1.88, "below_conduction_edge_in_hse06_ev": 4.13}, {"from_charge": "−2", "to_charge": "−1", "above_valence_edge_in_hse06_ev": 2.76, "below_conduction_edge_in_hse06_ev": 3.25}, {"from_charge": "−2", "to_charge": "−3", "above_valence_edge_in_hse06_ev": 5.96, "below_conduction_edge_in_hse06_ev": 0.05}, {"from_charge": "−3", "to_charge": "−2", "above_valence_edge_in_hse06_ev": 3.23, "below_conduction_edge_in_hse06_ev": 2.78}], "u_by_charge_in_hse06_ev": {"0": 1.05, "−1": 2.13, "−2": -0.64}, "states_in_hse06": [{"charge": "+1", "unpaired_electrons": 2, "carriers": "on or beside the defect", "lowest_of_the_charges_tried_at_fermi_levels": "below 1.82 eV", "formation_energy_in_r2scan_ev": 8.35, "correction_included_in_hse06_ev": 0.08, "bonds_of_the_added_Ir": "O at 1.80, O at 1.92, O at 1.94, O at 1.95, O at 2.03, O at 2.08 Å", "atoms_with_most_spin": [{"atom": "Ir108", "spin": 1.12}, {"atom": "O20", "spin": 0.56, "from_the_added_atom_angstrom": 1.8, "bonds": "Ir at 1.80, Hf at 2.29, Hf at 2.58 Å"}, {"atom": "O74", "spin": 0.13, "from_the_added_atom_angstrom": 1.9, "bonds": "Ir at 1.92, Hf at 2.13, Hf at 2.21, Hf at 2.48 Å"}], "other_minima": [{"uncorrected_energy_over_this_in_hse06_ev": 0.39, "unpaired_electrons": 0}, {"uncorrected_energy_over_this_in_hse06_ev": 1.08, "unpaired_electrons": 4}], "unpaired_electrons_tried_in_either_method": [0, 2, 4], "starts": {"HSE06": 3, "r²SCAN": 14}, "largest_force_ev_per_angstrom": 0.02, "relaxed_positions_of_atoms_that_moved_over_0.15_angstrom": {"Hf1": [1.98, 1.24, 8.54], "Hf3": [10.44, 8.14, 5.31], "Hf6": [3.08, 10.2, 9.8], "Hf9": [10.74, 9.35, 1.93], "Hf12": [9.36, 9.17, 8.43], "Hf14": [0.98, 7.49, 10.69], "Hf17": [6.53, 8.49, 9.45], "O19": [7.6, -0.26, 5.97], "O20": [1.56, 9.39, 5.45], "O25": [7.2, 9.65, 7.85], "O27": [2.36, 1.73, 1.75], "O31": [6.82, 4.62, 6.38], "O32": [2.95, 2.89, 8.04], "O33": [1.08, 0.88, 6.84], "O36": [9.97, -0.22, 8.81], "O37": [8.13, 9.73, 10.06], "O38": [8.47, 1.22, 3.92], "O41": [3.97, 0.75, 9.33], "O43": [5.9, 8.94, 5.67], "O45": [6.64, 2.14, 5.48], "O48": [11.2, 4.18, 6.97], "O49": [0.69, 6.96, 6.57], "O50": [2.05, 0.97, -0.82], "O53": [11.21, 1.27, 3.92], "O54": [2.4, -0.87, 8.43], "O56": [3.57, 8.06, 7.01], "O57": [9.57, 10.22, 0.65], "O61": [2.74, 0.93, 4.35], "O65": [4.55, 8.87, 9.46], "O66": [2.7, 6.41, 10.58], "O67": [2.28, 9.1, 11.28], "O71": [0.15, 6.03, 9.07], "O73": [6.14, 0.12, 3.74], "O75": [10.66, 9.67, 3.99], "O82": [3.66, 2.88, -0.29], "O84": [8.69, 8.78, 6.17], "O86": [-0.24, 9.1, 7.3], "O89": [1.19, 3.42, 0.19], "Si90": [7.18, 0.76, 4.77], "Si101": [7.27, 9.62, 6.22], "Si106": [0.75, 5.69, 7.63], "Ir108": [1.65, 8.73, 7.12]}}, {"charge": "0", "unpaired_electrons": 1, "carriers": "on or beside the defect", "lowest_of_the_charges_tried_at_fermi_levels": "above 1.82 eV and below 2.87 eV", "formation_energy_in_r2scan_ev": 9.61, "bonds_of_the_added_Ir": "O at 1.92, O at 1.94, O at 1.99, O at 1.99, O at 2.02, O at 2.07 Å", "atoms_with_most_spin": [{"atom": "Ir108", "spin": 0.69}, {"atom": "O54", "spin": 0.14, "from_the_added_atom_angstrom": 1.9, "bonds": "Ir at 1.92, Hf at 2.08, Hf at 2.14 Å"}], "other_minima": [{"uncorrected_energy_over_this_in_hse06_ev": 1.09, "unpaired_electrons": 3}], "unpaired_electrons_tried_in_either_method": [1, 3, 5], "starts": {"HSE06": 2, "r²SCAN": 16}, "largest_force_ev_per_angstrom": 0.046, "relaxed_positions_of_atoms_that_moved_over_0.15_angstrom": {"Hf3": [10.52, 8.26, 5.25], "Hf9": [10.71, 9.38, 1.89], "Hf12": [9.36, 9.16, 8.39], "O19": [7.57, -0.23, 5.98], "O20": [1.21, 9.38, 5.33], "O21": [1.34, 10.62, 2.34], "O25": [7.18, 9.66, 7.84], "O27": [2.38, 1.72, 1.79], "O31": [6.83, 4.66, 6.37], "O32": [2.96, 2.89, 8.05], "O33": [1.04, 0.95, 6.82], "O36": [9.96, -0.22, 8.79], "O37": [8.12, 9.75, 10.04], "O38": [8.48, 1.25, 3.93], "O43": [5.91, 8.93, 5.65], "O45": [6.65, 2.18, 5.49], "O48": [11.22, 4.19, 6.97], "O49": [0.73, 6.97, 6.55], "O50": [2.01, 0.91, -0.76], "O54": [2.27, -0.87, 8.43], "O56": [3.54, 8.07, 6.98], "O57": [9.58, 10.28, 0.6], "O65": [4.57, 8.9, 9.46], "O67": [2.3, 9.09, 11.34], "O71": [0.19, 6.06, 9.05], "O75": [10.46, 9.77, 3.86], "O84": [8.71, 8.84, 6.17], "O86": [-0.26, 9.08, 7.33], "O89": [1.16, 3.37, 0.23], "Si90": [7.18, 0.8, 4.78], "Si101": [7.27, 9.63, 6.21], "Si102": [10.06, 1.32, 9.21], "Si106": [0.77, 5.72, 7.6], "Ir108": [1.64, 8.72, 7.15]}}, {"charge": "−1", "unpaired_electrons": 0, "carriers": "on or beside the defect", "lowest_of_the_charges_tried_at_fermi_levels": "above 2.87 eV and below 4.68 eV", "formation_energy_in_r2scan_ev": 11.83, "correction_included_in_hse06_ev": 0.24, "bonds_of_the_added_Ir": "O at 1.99, O at 2.02, O at 2.04, O at 2.06, O at 2.10, O at 2.11 Å", "other_minima": [{"uncorrected_energy_over_this_in_hse06_ev": 1.0, "unpaired_electrons": 2}], "unpaired_electrons_tried_in_either_method": [0, 2, 4], "starts": {"HSE06": 2, "r²SCAN": 23}, "largest_force_ev_per_angstrom": 0.041, "relaxed_positions_of_atoms_that_moved_over_0.15_angstrom": {"Hf3": [10.36, 8.21, 5.11], "Hf16": [0.94, -0.02, 5.09], "O19": [7.43, -0.09, 6.12], "O23": [9.27, 8.08, 2.08], "O48": [11.24, 4.14, 7.01], "O49": [0.61, 6.89, 6.45], "O53": [11.25, 1.2, 3.73], "O54": [2.14, -0.81, 8.47], "O56": [3.46, 8.11, 7.02], "O71": [0.18, 6.08, 9.02], "O75": [10.46, 9.77, 3.69], "O79": [2.39, 5.47, 7.73], "O81": [10.86, 4.18, 3.8], "O84": [8.47, 8.84, 5.35], "O86": [-0.61, 8.92, 7.23], "Si101": [7.28, 9.63, 6.04], "Si106": [0.74, 5.72, 7.55]}}, {"charge": "−2", "unpaired_electrons": 1, "carriers": "on or beside the defect", "formation_energy_in_r2scan_ev": 15.83, "correction_included_in_hse06_ev": 0.85, "bonds_of_the_added_Ir": "O at 1.98, O at 1.99, O at 2.00, O at 2.04, Hf at 2.89 Å", "atoms_with_most_spin": [{"atom": "Ir108", "spin": 0.82}], "unpaired_electrons_tried_in_either_method": [1, 3], "starts": {"HSE06": 1, "r²SCAN": 21}, "largest_force_ev_per_angstrom": 0.036, "relaxed_positions_of_atoms_that_moved_over_0.15_angstrom": {"Hf3": [9.86, 8.37, 4.97], "Hf12": [9.64, 9.09, 8.56], "Hf16": [0.83, 0.05, 5.14], "O19": [7.1, 0.12, 6.25], "O20": [0.35, 9.59, 5.73], "O25": [7.37, 9.56, 7.61], "O27": [2.64, 1.8, 2.07], "O36": [10.13, -0.25, 8.78], "O48": [11.22, 4.17, 7.0], "O49": [0.59, 6.98, 6.7], "O50": [2.05, 0.72, -0.31], "O56": [3.55, 7.75, 7.02], "O61": [2.68, 0.56, 4.54], "O64": [10.39, 7.85, 10.03], "O72": [5.96, 7.32, 7.53], "O80": [9.18, 6.44, 4.61], "O82": [3.55, 2.84, -0.21], "O84": [8.08, 9.21, 4.99], "O86": [-1.64, 8.35, 7.04], "O89": [1.12, 3.22, 0.51], "Si91": [2.26, 2.1, 0.48], "Si106": [0.75, 5.71, 7.65], "Ir108": [0.99, 8.84, 7.44]}}, {"charge": "−3", "unpaired_electrons": 0, "carriers": "on or beside the defect", "lowest_of_the_charges_tried_at_fermi_levels": "above 4.68 eV", "formation_energy_in_r2scan_ev": 19.37, "correction_included_in_hse06_ev": 1.69, "bonds_of_the_added_Ir": "O at 1.98, O at 2.00, O at 2.01, O at 2.12, Hf at 2.53 Å", "unpaired_electrons_tried_in_either_method": [0, 2, 4], "starts": {"HSE06": 1, "r²SCAN": 15}, "largest_force_ev_per_angstrom": 0.038, "relaxed_positions_of_atoms_that_moved_over_0.15_angstrom": {"Hf3": [9.92, 8.35, 5.31], "Hf8": [3.8, 7.03, 8.94], "Hf12": [10.03, 9.12, 8.59], "Hf16": [0.83, 0.05, 5.16], "Hf17": [6.67, 8.6, 9.15], "O19": [7.01, 0.18, 6.17], "O20": [0.35, 9.67, 5.84], "O23": [9.26, 8.08, 2.05], "O25": [7.01, 9.79, 7.61], "O27": [2.62, 1.8, 2.1], "O28": [9.53, 2.34, 8.12], "O32": [3.03, 2.96, 8.02], "O36": [10.15, -0.19, 8.75], "O37": [8.2, 9.75, 9.95], "O39": [7.09, 4.35, 9.78], "O41": [3.79, 0.78, 9.42], "O43": [5.59, 9.1, 5.56], "O45": [6.46, 2.5, 5.33], "O47": [4.69, 5.12, 8.25], "O48": [11.18, 4.23, 6.94], "O49": [0.37, 7.09, 6.68], "O50": [2.06, 0.74, -0.3], "O51": [8.01, 6.98, 9.16], "O53": [11.18, 1.32, 3.89], "O54": [2.03, -0.68, 8.68], "O56": [3.61, 7.84, 7.01], "O57": [9.62, 10.32, 0.52], "O59": [8.45, 6.61, -0.04], "O61": [2.69, 0.57, 4.56], "O64": [10.42, 7.82, 10.15], "O65": [4.66, 9.01, 9.39], "O72": [6.02, 7.34, 7.48], "O74": [2.09, 8.26, 9.12], "O75": [10.49, 9.8, 3.62], "O79": [2.31, 5.5, 7.66], "O82": [3.55, 2.86, -0.15], "O83": [7.1, 9.01, -0.04], "O84": [8.2, 9.33, 5.13], "O86": [-1.98, 8.37, 7.29], "O89": [1.11, 3.22, 0.53], "Si90": [6.97, 1.03, 4.81], "Si91": [2.26, 2.11, 0.52], "Si98": [3.49, 4.35, 7.46], "Si101": [6.97, 9.88, 6.0], "Si105": [2.71, 0.46, 2.97], "Si106": [0.68, 5.8, 7.58], "Ir108": [1.02, 8.9, 7.55]}}]}